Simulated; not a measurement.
{"formula": "MgMn2I6", "space_group": "C2/m", "property": "magnetic ordering temperature, exchange couplings and magnons", "method": {"name": "r²SCAN+U+rVV10 (U = 1.7 eV on Mn) fit to collinear orders' energies, with a classical Monte Carlo", "program": "The DFT code and UppASD 6.0.2", "known_error": "On oxides and fluorides with a U it was mostly too low, and came within a quarter of the measured ordering temperature for 7 of 9 in our first test but only 1 of 11 in a second, where it gave 0.1 to 2 times the measured one, and it was far too high for a ferromagnetic iodide."}, "notes": ["These values belong to the calculated collinear order, which may well not be the real one, and another order would have others.", "The couplings are from the energies of collinear orders, with the relaxed crystal held. 19 runs were made, in cells of up to 18 atoms. The k-meshes have 18 to 36 points.", "The Curie–Weiss temperature is much rougher than an ordering temperature, and can have the wrong sign where couplings compete.", "With the same couplings, quantum spins S would have mean-field and Curie–Weiss temperatures (S + 1)/S times as large as these classical ones.", "With a U the couplings and magnons may still be too strong. Classical spins order too low, which can hide that in the temperature.", "The values leave out spin–orbit coupling.", "The remaining notes are on the crystal's structure and ground state.", "In our tests on five chlorides and bromides, the gap in r²SCAN with a U was up to 1.5 eV too narrow.", "With spin–orbit coupling a gap in r²SCAN+U+rVV10 is usually too narrow, so it needn't be nearer the real one than the gap without.", "r²SCAN+U+rVV10 can choose the wrong magnetic order, or give one to a crystal that really has none."], "caution": "Some of these results are doubtful; see the notes after them.", "values": {"neel_temperature_K": null}, "structure": {"cell": {"a": 18.236, "b": 4.148, "c": 8.384, "beta": 104.14}, "sites": [["Mg", "2a", 0, 0, 0], ["Mn", "4i", 0.3334, 0, 0.6667], ["I", "4i", 0.1652, 0, 0.0878], ["I", "4i", 0.1684, 0, 0.5789], ["I", "4i", 0.4984, 0, 0.7541]], "relaxed_in": "r²SCAN+U+rVV10 (U = 1.7 eV on Mn)", "starting_structure": "a calculated one from the Alexandria database"}, "ground_state": {"method": "r²SCAN+U+rVV10", "program": "dft", "energy_above_hull_meV_per_atom": 0, "magnetic_order": "antiferromagnetic"}, "notes_on_the_results": {"notes": ["The fit is too poor for any of the figures below to be given as a value. Such a misfit comes from couplings of more than two spins, from orbitals that are filled differently in different orders, or from longer couplings than could be fitted.", "They are fitted to E = −Σ J e·e over pairs of unit vectors, so a positive J favours parallel spins. There are 7 couplings, out to 8.4 Å, which take in those of longer bonds. Of the couplings, 3 are too small to tell from none, and taken as none. The fit has no separate term for 3 bonds within that reach, the shortest at 7.18 Å, so their couplings are either missing or taken in by others. The model lacks a coupling between spins two steps apart along a row of neighbours, at 8.3 Å, which no order in a merely doubled cell can show. The fit misses the energies by 0.26 meV per spin, where those energies span 3.1 meV per spin. The spins are Mn 5.0 μB, by the orders' net moments.", "The chief couplings in meV, each with the first atom's number of such neighbours and how their spins lie: Mn–Mn +0.70 (2 at 4.15 Å, parallel), +0.69 (2 at 4.15 Å, parallel), −0.39 (2 at 8.29 Å, opposed), −0.22 (2 at 8.38 Å, parallel).", "All of one atom's couplings add up to: Mn +3.13 meV. In such a sum each counts as positive where it favours this order. In the model, parallel spins lie 0.78 meV per spin above this order, with the structure held.", "Cooled in UppASD, the model ends in another collinear order, 0.43 meV per spin below this order. That gain is 21.7% of the cooled state's energy. In that state the Mn–Mn pairs at 8.38 Å that are parallel in this order have a mean cosine of −1.00. The gain is under twice what the fit misses its own energies by, so it doesn't show which state is really lower.", "In a classical Monte Carlo (UppASD) the cooled state orders at 11 K, against 15 K in mean field. That state isn't the collinear order that was calculated. The Curie–Weiss temperature is +6.1 K for these classical spins.", "The remaining notes are on the crystal's structure and ground state.", "The ground state's band edges weren't searched for again with spin–orbit coupling, so its gap with that may be too wide."]}, "run_times": {"this_property": ["r²SCAN+U+rVV10 single point, 17 runs (18 atoms, spin-polarised): from 8 s to 17 s (both of those: 18 k-points) on 16 vCPUs (Intel Xeon), summing to 3.3 min.", "r²SCAN+U+rVV10 single point, 2 runs (9 atoms, 36 k-points, spin-polarised): 17 to 29 s each on 4 vCPUs (Intel Xeon).", "UppASD, classical Heisenberg Monte Carlo temperature scan with the model's ground state (4 spins and 16 couplings per cell, supercells of some thousands of spins): 19 s on 16 vCPUs (Intel Xeon).", "Together these used 61 vCPU-minutes."]}}